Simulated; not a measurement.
{"formula": "PbZrO3", "space_group": "Pbam", "property": "barrier to an ion's migration", "of": {"ion": "Pb", "charge": 2, "mechanism": "vacancy", "path": "the easiest that leads in all three directions"}, "method": {"name": "r²SCAN in a supercell, on paths from nudged elastic bands in the learned potential PET-MAD", "program": "The DFT code, with UPET 0.3.1 and ASE 3.30 for the paths", "known_error": "For doubly charged ions in crystals without moments we have compared only four barriers with measurements, which plain r²SCAN missed by 0.1 to 0.3 eV, three of them too low; the highest of those barriers is about 2.7 eV."}, "notes": ["The barrier is the least energy, above the lowest form of one isolated vacancy, at which the hops that were found join into one network in three directions. The energy to make the vacancy, its binding to other defects, and zero-point motion are left out.", "The supercell has 80 atoms and repeats every 10.1 Å, with the crystal's lattice held. The vacancy is made by removing Pb²⁺, against a uniform background charge, so no polaron goes with it.", "The potential's own values and the size corrections come from structures that the learned potential PET-MAD relaxed and DFT didn't. The potential was trained on r²SCAN, and has no notion of charge.", "Each energy has its own size correction, for the strain between the defect and its periodic copies, which the potential finds in a cell of 320 atoms. By a sum over point charges, the charge's interaction with its copies makes the barrier too high by about 0.5 eV divided by the static permittivity, which wasn't calculated.", "An element's sites are numbered in the order in which the structure lists them.", "Fixed settings of the search for hops, unless a run says otherwise: BFGS relaxes the defect's forms to 0.015 eV/Å or for 150 steps, whichever comes first. A band starts with 5 to 9 images between its ends, and has springs of 1 eV/Å² and the improved tangent. FIRE moves it to 0.3 eV/Å or for 25 steps, and then, with its top image climbing and looser limits for the others, to 0.04 eV/Å or for 80 steps. A band that passes a resting place is split there. A top image that hasn't settled is then moved on its own, by BFGS. A hop is given up if its ends relax to other places, if over 0.12 eV/Å is left on its top image, or if an atom jumps over 2.2 Å between images. In a larger cell BFGS relaxes each form and saddle to 0.01 eV/Å or for 110 steps, with a saddle kept from moving along its band. Any band still running 120 minutes into the search is stopped, and so is any relaxation at 180 minutes.", "Fixed settings of DFT's correction of a hop: it takes up to 10 quasi-Newton steps, which start from the potential's force constants and move no atom over 0.2 Å. They end once the next is predicted to change the energy by under 0.02 eV, or 0.06 after the last that is allowed, and that change is added. A saddle whose first forces reach 0.15 eV/Å (rms) is also tested by a step off it, if any step is left.", "The values leave out spin–orbit coupling.", "The remaining notes are on the crystal's structure and ground state.", "The gap in r²SCAN is typically 20 to 30% too narrow, by our tests.", "With spin–orbit coupling a gap in r²SCAN is usually too narrow, so it needn't be nearer the real one than the gap without."], "caution": "Some of these results are doubtful; see the notes after them.", "values": {"barrier_in_all_three_directions_eV": 3.02, "hops_calculated_in_DFT": [{"between": "Pb2 and Pb1", "length_Å": 4.11, "direction": "along c", "saddle_above_the_lowest_form_eV": 2.86}, {"between": "Pb2 and Pb2", "length_Å": 4.19, "direction": "along ⟨210⟩", "saddle_above_the_lowest_form_eV": 3.02}, {"between": "Pb1 and Pb1", "length_Å": 3.9, "direction": "in the ab plane", "saddle_above_the_lowest_form_eV": 3.02}, {"between": "Pb1 and Pb1", "length_Å": 4.1, "direction": "along ⟨210⟩", "saddle_above_the_lowest_form_eV": 3.06}, {"between": "Pb2 and Pb2", "length_Å": 3.73, "direction": "in the ab plane", "saddle_above_the_lowest_form_eV": 3.23}], "energy_above_the_lowest_form_eV": {"Pb2": 0.0, "Pb1": 0.05}, "neighbours_of_the_moving_ion": {"at_the_limiting_saddle": "4 O at 2.34 to 2.42 Å and 4 Zr at 3.12 Å", "nearest_other_atom_there": "O at 3.42 Å", "nearest_O_there_had_they_not_moved": "1.64 to 2.44 Å", "nearest_O_when_it_is_on_its_lattice_site": "4 at 2.41 to 2.69 Å"}, "size_correction_in_the_barrier_eV": -0.06, "by_the_learned_potential_alone": {"barrier_in_all_three_directions_eV": 3.04, "energies_along_the_limiting_hop_without_size_correction_eV": [0.08, 0.33, 1.02, 2.23, 3.05, 2.23, 1.01, 0.32, 0.08], "limiting_hop_bows_by_Å": 0.0}}, "structure": {"cell": {"a": 5.917, "b": 11.825, "c": 8.221}, "sites": [["Pb", "4g", 0.2027, 0.1302, 0], ["Pb", "4h", 0.1936, 0.1243, 0.5], ["Zr", "8i", 0.2397, 0.3762, 0.2504], ["O", "4e", 0, 0, 0.2964], ["O", "4f", 0, 0.5, 0.269], ["O", "4g", 0.1987, 0.9031, 0], ["O", "4h", 0.2233, 0.8444, 0.5], ["O", "8i", 0.0328, 0.2383, 0.2205]], "relaxed_in": "r²SCAN", "starting_structure": "a measured one from the Crystallography Open Database"}, "ground_state": {"method": "r²SCAN", "program": "dft", "energy_above_hull_meV_per_atom": 34, "magnetic_order": "none"}, "notes_on_the_results": {"notes": ["As the potential relaxes it, without DFT, the vacancy is lowest at Pb2. It is 0.04 eV higher at Pb1.", "On the potential's vacancy and saddle, r²SCAN found forces of 0.11 eV/Å (rms). Relaxing them in r²SCAN moved atoms by up to 0.08 Å. That took 1 step for the vacancy and 2 steps for the saddle.", "The easiest path, which crosses the crystal along c, takes 2.86 eV, by a calculation that rests partly on structures which only the potential relaxed.", "The potential's own barrier is rough, as any over 3 eV is, since a potential learns few cells that are so squeezed.", "In the supercell the potential has 2.84 eV for the saddle that limits its own easiest path, and on the same structures, with no atom moved, a second potential, PET-OMat, has 2.67 eV.", "The search follows a limited number of forms and hops, and can miss a lower path. Of 14 candidate hops, 7 were followed to a saddle.", "The remaining notes are on the crystal's structure and ground state.", "The ground state's band edges weren't searched for again with spin–orbit coupling, so its gap with that may be too wide."]}, "run_times": {"this_property": ["The learned potential PET-MAD, relaxations and nudged elastic bands for a vacancy's hops (79 atoms, at least 7 paths, minima and saddles relaxed again with 319 atoms): 8.2 min on 16 vCPUs (Intel Xeon).", "The learned potential PET-MAD, finite-difference Hessian to precondition DFT's steps, 7 runs (79 atoms): 62 to 74 s each on 4 vCPUs, summing to 7.9 min.", "r²SCAN single point, 22 runs (79 atoms, 1 k-point, charged cell): 16 to 32 s each on 4 vCPUs (AMD EPYC), summing to 9.0 min.", "Together these used 3.3 vCPU-hours."]}}